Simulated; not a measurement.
{"formula": "Ag2CuAsO4", "space_group": "P1", "property": "self-trapping of a carrier as a small polaron", "of": {"carrier": "hole"}, "method": {"name": "r²SCAN supercell at one k-point, searched from several distortions in PBEsol, with the carrier's self-interaction avoided by taking its energy from an orbital of the distorted, neutral cell and its forces from a run with a twentieth of it, and corrected for the cell's size", "program": "VASP 6.6.1, with our DFT code for the permittivities, and pydefect 0.10.1 for the correction", "known_error": "In 34 cases in oxides and halides, of which only three were free holes, it agreed with measurement on whether a carrier traps itself."}, "notes": ["The remaining notes are on the crystal's structure and ground state.", "r²SCAN binds monovalent Cu in oxides too weakly against divalent Cu and the metal, by about 0.1 eV for each Cu atom in our test against measurement. So it makes Cu₂O unstable against CuO and Cu, though the real one is stable.", "r²SCAN puts Cu's and Ag's filled d levels too high, so such a compound's gap is typically 0.8 to 1.5 eV too narrow, and can close."], "caution": "Some of these results are doubtful; see the notes after them.", "structure": {"cell": {"a": 4.998, "b": 5.058, "c": 5.294, "alpha": 63.7, "beta": 64.95, "gamma": 85.22}, "sites": [["Ag", "1a", 0, 0, 0], ["Ag", "1a", 0.1661, 0.7502, 0.5344], ["Cu", "1a", 0.3814, 0.6061, 0.9755], ["As", "1a", 0.7407, 0.3126, 0.4837], ["O", "1a", 0.0924, 0.2628, 0.2618], ["O", "1a", 0.5272, 0.9908, 0.6308], ["O", "1a", 0.6147, 0.5976, 0.2576], ["O", "1a", 0.753, 0.3794, 0.7667]], "relaxed_in": "r²SCAN", "starting_structure": "a calculated one from the Alexandria database"}, "values": {"trapping_energy_eV": null}, "ground_state": {"method": "r²SCAN", "program": "our DFT code", "energy_above_hull_meV_per_atom": 71, "magnetic_order": "none"}, "notes_on_the_results": {"notes": ["The supercell has 64 atoms, and its images lie 10.1 Å apart. In that cell, at one mean-value k-point, away from Γ, VASP relaxed six starting distortions with PBEsol, in which none gave a state that counts as trapped, and then the likeliest of them with r²SCAN. In r²SCAN, at that k-point, the undistorted cell's highest filled orbital is 63% on Cu, 23% on O and 14% on Ag, counting only what lies within spheres about the atoms. The hole's level is the energy of the highest filled orbital of the distorted, neutral cell.", "Self-trapping energy: not settled, since from one starting structure its level reached the other band edge, which a semilocal gap puts too near, and the method can't follow it there.", "In the lowest localised structure that was reached in r²SCAN, by a relaxation that didn't finish, the hole gains 0.17 eV over a free one at the valence-band top, and its level lies 0.69 eV above that edge. That energy includes anything that the crystal would gain by the same distortion without the hole. These numbers, and the structure below, are only for information and may be wrong.", "81% of its orbital is on one Cu. The Cu's 4 bonds to O, of 1.91 to 2.23 Å, change by between −0.29 and +0.15 Å. The Cu moves 0.45 Å relative to those neighbours.", "These energies already include pydefect's correction for the cell's small size, mostly for the ions' polarisation beyond it. It lowers the hole's energy by 0.13 eV and deepens its level by 0.25 eV, but those parts depend on the supercell. The correction uses a high-frequency permittivity of 5.9 to 6.7 by axis, and a static permittivity of 10.7 to 12.7 by axis."]}, "run_times": {"this_property": ["Our DFT code, r²SCAN single point (8 atoms, 100 k-points): 7 s on 4 vCPUs (Intel Xeon 6975P-C).", "Our DFT code, r²SCAN DFPT Γ-point phonons, permittivity and Born charges with their ground state (8 atoms, 216 k-points, further k-points of its own for the field's response): 1.9 min on 16 vCPUs (AMD EPYC).", "pydefect, finite-size charge corrections: 2 s on 4 vCPUs (AMD EPYC)."]}}